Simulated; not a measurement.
{"formula": "CsAg(BF4)2", "space_group": "R-3", "property": "spin–orbit splittings at the band edges", "method": {"name": "r²SCAN with spin–orbit coupling", "program": "dft", "known_error": "In our tests on 11 semiconductors with no atom heavier than tellurium, r²SCAN's split-off energies were typically 5% under the measured ones (in Carrier and Wei, arXiv:cond-mat/0403409), while its gaps are usually too narrow, and its spin splittings have had only one test against measurement (Sakano et al., arXiv:1205.3005)."}, "notes": ["The bands, and so the gap, were made self-consistent with spin–orbit coupling, with no atom moved.", "The crystal has an inversion, which with time reversal keeps every level twofold, so no band's spins are split.", "Coordinates of k are in the reciprocal axes of the conventional cell.", "The remaining notes are on the crystal's structure and ground state.", "r²SCAN puts Cu's and Ag's filled d levels too high, so such a compound's gap is typically 1 to 2 eV too narrow, and can close."], "structure": {"cell": {"a": 5.204, "c": 24.259}, "sites": [["Cs", "3a", 0, 0, 0], ["Ag", "3b", 0, 0, 0.5], ["B", "6c", 0, 0, 0.2436], ["F", "6c", 0, 0, 0.3017], ["F", "18f", 0.0228, 0.2656, 0.7749]], "relaxed_in": "r²SCAN", "starting_structure": "a calculated one from the Alexandria database"}, "values": {"r²SCAN_gap_without_the_coupling_eV": 4.41, "r²SCAN_gap_with_the_coupling_eV": 4.32, "valence_top_at": "zone-boundary point k = (0.5, 0, 0.5)", "conduction_bottom_at": "Γ", "valence_spin_splitting_meV": 0, "valence_spin_splitting_coefficient_α_eV_Å": 0, "conduction_spin_splitting_meV": 0, "conduction_spin_splitting_coefficient_α_eV_Å": 0}, "ground_state": {"method": "r²SCAN", "program": "dft", "energy_above_hull_meV_per_atom": 16, "magnetic_order": "none"}, "notes_on_the_results": {"notes": ["Without the coupling, neither edge is a threefold level that lies clear of the other bands, so no split-off energy is given."]}, "run_times": {"this_property": ["r²SCAN+SOC single point with band energies (12 atoms, 49 k-points, with a search for the band edges over many further k-points): 10 s on 16 vCPUs (Intel Xeon)."]}}